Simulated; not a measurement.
{"formula": "C4H5AgN2", "space_group": "P2_1/c", "property": "orbital make-up of the electronic states", "method": {"name": "r²SCAN+rVV10, with Löwdin's projections of the states", "program": "our DFT code", "known_error": "In our tests on 61 crystals, our DFT code and VASP agreed within 0.05 eV on a centre and 1 point on a share nine times in ten, but another choice of orbitals often changes a share by 10 to 60% of itself, and typically moves a centre by 0.1 eV, or by 0.3 for an early metal's d and 0.7 for a metal's p."}, "notes": ["Our DFT code projects the states on free atoms' orbitals, made orthogonal by Löwdin's method, and our own script averages over energy, so counts and shares are approximate.", "A shell's centre is the mean energy of the middle 80% of its filled states, over all its element's atoms, and its marks are the means around their 10% and 90% points. Its count includes its share of the bonds, so a formally empty shell has one too.", "What a shell has below the lowest energy that is counted, as in the 2s bands of N, O and F, is left out, so its count can be short.", "Energies are from the valence-band top, and states are counted down to −12 eV. A shell may have gaps between its marks, so its centre is a mean and needn't be a level. Weight in a distant band can pull a mark far out, and the centre too.", "The shares of the highest filled and the lowest empty state are means over any states that are degenerate with them. Those within 0.3 eV can differ, since a flatter band nearby can outweigh that state.", "The remaining notes are on the crystal's structure and ground state.", "The gap in r²SCAN+rVV10 is typically 20 to 30% too narrow, by our tests."], "caution": "Some of these results are doubtful; see the notes after them.", "values": {"filled_shells": {"Ag 4d": {"electrons_per_atom": 9.7, "centre_eV": -2.68, "lower_mark_eV": -4.3, "upper_mark_eV": -1.4}, "C 2p": {"electrons_per_atom": 2.8, "centre_eV": -5.1, "lower_mark_eV": -9.0, "upper_mark_eV": -0.6}, "N 2p": {"electrons_per_atom": 3.7, "centre_eV": -4.66, "lower_mark_eV": -9.5, "upper_mark_eV": -1.3}, "H 1s": {"electrons_per_atom": 0.6, "centre_eV": -5.75, "lower_mark_eV": -9.0, "upper_mark_eV": -4.0}}, "shares_within_0.3_eV_of_the_valence_band_top_percent": {"C 2p": 75, "N 2p": 11, "Ag 4d": 8, "H 1s": 3, "the rest": 3}, "shares_within_0.3_eV_of_the_conduction_band_bottom_percent": {"C 2p": 17, "N 2p": 13, "H 1s": 8, "Ag 4d": 3, "the rest": 59}, "shares_of_the_highest_filled_state_percent": {"C 2p": 47, "Ag 4d": 23, "N 2p": 18, "H 1s": 3, "the rest": 9}, "shares_of_the_lowest_empty_state_percent": {"C 2p": 23, "N 2p": 13, "H 1s": 9, "the rest": 55}}, "structure": {"cell": {"a": 7.372, "b": 5.81, "c": 12.807, "beta": 121.6}, "sites": [["Ag", "2a", 0, 0, 0], ["Ag", "2b", 0.5, 0, 0], ["C", "4e", 0.1565, 0.0655, 0.2717], ["C", "4e", 0.2646, 0.5463, 0.8818], ["C", "4e", 0.2666, 0.7368, 0.2443], ["C", "4e", 0.308, 0.5442, 0.1841], ["N", "4e", 0.1581, 0.5724, 0.685], ["N", "4e", 0.3353, 0.746, 0.3643], ["H", "4e", 0.0805, 0.2317, 0.2492], ["H", "4e", 0.1594, 0.4796, 0.1054], ["H", "4e", 0.3848, 0.0973, 0.7482], ["H", "4e", 0.2975, 0.4918, 0.9704], ["H", "4e", 0.4125, 0.5981, 0.1517]], "relaxed_in": "r²SCAN+rVV10", "starting_structure": "a measured one from the Crystallography Open Database"}, "ground_state": {"method": "r²SCAN+rVV10", "program": "our DFT code", "energy_above_hull_meV_per_atom": 194, "magnetic_order": "none"}, "notes_on_the_results": {"notes": ["The rest of the states lies in shells that aren't named, such as most elements' outer s, or in no orbital, as between the atoms. At the conduction-band bottom it is so large that the named shells are a poor description. Most metals' empty p shells aren't projected on, so their neighbours' counts and shares take in part of that weight.", "The remaining notes are on the crystal's structure and ground state.", "Its volume ends 9% smaller and its cell's a ends 7% shorter than in the measured structure from which it began. The calculation leaves out thermal and zero-point expansion."]}, "run_times": {"this_property": ["Our DFT code, r²SCAN+rVV10 single point with density of states (48 atoms, 60 k-points, 400-point k-mesh for the density of states): 55 s on 16 vCPUs (AMD EPYC)."]}}